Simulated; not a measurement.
{"what": "Modifying a surface, as before an etch: added F, on bare Al(100)", "coverage": "12 F atoms in the cell, which is 9.4 per nm², or 3/4 for each (1×1) cell of the unreconstructed face", "series": "The coverage changes, through 1, 4, 8, 12, 16, 24 and 32 in the cell.", "method": "Plane-wave PAW DFT in our DFT code, with a smooth cutoff centred on 570 eV, a Γ-centred 3×3 mesh, a dipole correction, and Gaussian smearing of 0.2 eV, extrapolated to zero. Slabs and gases were relaxed in r²SCAN+rVV10. RPBE and rev-vdW-DF2 are single points on the r²SCAN+rVV10 structures and lattice, and of those only rev-vdW-DF2 has dispersion. The cell keeps the untreated lattice, so a modified layer can be strained. Energies have no zero-point, thermal or spin–orbit terms, and none is a barrier. Each slab's energy had a search for lower electronic states, spin-polarised ones included. Each gas is the lowest of a few shapes, in each functional's own lowest spin, which needn't be the measured ground state.", "starting_surface": "Al₈₀, over 127.3 Å². The slab was cut from the bulk crystal, with 5 atomic layers. The lowest 2 are held at the bulk's places.", "search": "Basin hopping with short anneals, on the learned potentials PET-MAD-XS and PET-MAD-S (1.6), which have no spin, tried 17,268 structures, with the added atoms on the surface, in its bonds and beneath it. From the lowest, 200 more were tried on another learned potential. The lowest structures with other added elements were also tried here, first on a learned potential. The surface's own atoms could move, but none was added or lost. A structure didn't count if a molecule had come off, if two like added atoms had bonded, if one lay among the held atoms, or if it stood over 6 Å above the starting top. DFT calculated 18 of them and relaxed 6, with PET-MAD-S choosing the optimiser's steps. DFT ranked them without spin, apart from the few that had a search for lower states. The lowest in this cell needn't be the real surface's form, nor one that it can reach.", "known_errors": "This kind's check against measurements passed for structures, and missed for energies and levels. In r²SCAN+rVV10, 25 bond lengths of adatoms on metals, Si and Ge were off by a mean 1.3% (0.03 Å), and the commonest site was right in all 30 layers, though for I on Ni(100) the lowest structure was a rebuilt one, and not the measured overlayer. It overbound H, O, Cl and I on metals by a mean 12% of the bond to the free atom (0.41 eV in 14 cases, against a mark of 8%), and by 28% in the four with a halogen. On those 14, rev-vdW-DF2 erred by 12% and RPBE by 5%. They take the lowest calculated coverage, which can be below the measured one. In r²SCAN+rVV10, eight changes of a work function, ionisation energy or electron affinity were off by a mean 38% (0.51 eV, against a mark of 25%), and 11 of 12 measured signs were right. The largest error was 87% (2.6 eV), for O on diamond, where the search found a rebuilt layer that the real surface needn't have. Against nine measured enthalpies of reactions among main-group gases, the bare electronic energies were off by a mean 2% (0.16 eV) in r²SCAN+rVV10, 8% in RPBE, 5% in rev-vdW-DF2 and 2% in HSE06. Against four of tungsten's fluorides, which also lack spin–orbit coupling, r²SCAN+rVV10 overbound by a mean 7% (0.9 eV). Removal energies haven't been checked against measurements, and aren't etch rates. They can jump by several eV between coverages, with how well the hole heals. Of about 1,600 whose remaining atoms another calculation also reached, a fifth were over 10% lower with the rest in its lowest known form. RPBE's removal energies can be far below the others'. In one test each on Si, TiN and HfO₂, relaxing the slabs in RPBE at its own volume raised them by 1, 5 and 19% (up to 0.65 eV), which closed under a fifth of that difference. A second search, twice as hard and from another seed, ended over 0.05 eV a cell above or below the first in 3 of 78 plain overlayers, and in 33 of 76 rebuilt layers. Those 33 differed by a median 3% of the mean reaction energy (0.04 eV), and four by over 10%. On the same structures and one k-point, VASP differed from our DFT code by a mean 0.7% in both 173 reaction energies (0.01 eV) and 100 removal energies (0.03 eV). Lower structures can still have been missed. A rebuilt layer's shift of levels depends on the structure that its search ended in, which all the methods share. In 76 such layers a second search moved it by a mean 22% (0.24 eV) in r²SCAN+rVV10, and by up to 2 eV, with a change of sign. It moved 78 plain overlayers' shifts by a mean 4%, and seven of those by 0.05 to 0.5 eV.", "lowest_structure_in_r²SCAN+rVV10": "Back bonds broken in the cell: 21. Added atoms that lie beneath a neighbour: 6. Atoms other than H, N, O, S and halogens that lie over 1.2 Å from the starting places that they best match: 3 Al (up to 2.9 Å; 3 lifted by over 1.5 Å, and at most 2.8).", "reaction_energies_eV (negative is downhill)": [{"reaction": "1/2 F₂(g) → F(surface)", "mean_from_the_starting_surface": {"r²SCAN+rVV10": -4.78, "RPBE": -4.21, "rev-vdW-DF2": -4.53}, "methods_on_its_sign": "they agree", "mean_from_8_to_12_in_the_cell": {"r²SCAN+rVV10": -4.81, "RPBE": -4.26, "rev-vdW-DF2": -4.55}}, {"reaction": "F(g) → F(surface)", "mean_from_the_starting_surface": {"r²SCAN+rVV10": -5.64, "RPBE": -5.19, "rev-vdW-DF2": -5.71}, "methods_on_its_sign": "they agree"}, {"reaction": "HF(g) → F(surface) + 1/2 H₂(g)", "mean_from_the_starting_surface": {"r²SCAN+rVV10": -1.97, "RPBE": -1.51, "rev-vdW-DF2": -1.82}, "methods_on_its_sign": "they agree"}], "taking_off_an_atom": {"about": "The energy to take one atom of the surface into the gas, alone or with ligands from within 5 Å. PET-MAD-S ranked up to 12 unlike atoms that have enough within that reach, mostly with only their own and the nearest others, and DFT relaxed what the easiest of those left behind. That had no further search, so each value is an upper bound on its reaction's energy in this cell. A lone atom was taken from a modified site. Bonds and moves are net changes, since a like atom can drop into the hole. Only these products were tried.", "from_this_surface": [{"leaves_as": "AlF(g)", "its_unpaired_electrons_in_r²SCAN+rVV10": 0, "energy_eV": {"r²SCAN+rVV10": 2.88, "RPBE": 1.98, "rev-vdW-DF2": 2.24}, "methods_on_the_sign": "they agree", "bonds_cut": {"Al–Al": 8, "Al–F": 2}, "net_bonds_gained_by_the_rest": {"Al–Al": 1}, "its_ligands": "It had none of its 1 ligand, and took 1 from other atoms.", "atoms_tried": 12, "largest_move_of_the_rest_Å": 1.01}, {"leaves_as": "AlF₃(g)", "its_unpaired_electrons_in_r²SCAN+rVV10": 0, "energy_eV": {"r²SCAN+rVV10": 2.52, "RPBE": 1.33, "rev-vdW-DF2": 1.99}, "methods_on_the_sign": "they agree", "bonds_cut": {"Al–Al": 1, "Al–F": 4}, "net_bonds_gained_by_the_rest": {"Al–Al": -1, "Al–F": 2}, "its_ligands": "It had 3 of its 3 ligands already.", "atoms_tried": 12, "largest_move_of_the_rest_Å": 1.83}], "from_the_starting_surface": [{"leaves_as": "Al(g)", "its_unpaired_electrons_in_r²SCAN+rVV10": 1, "energy_eV": {"r²SCAN+rVV10": 4.15, "RPBE": 3.53, "rev-vdW-DF2": 3.69}, "methods_on_the_sign": "they agree", "bonds_cut": {"Al–Al": 8}, "atoms_tried": 1, "largest_move_of_the_rest_Å": 0.09}]}, "the_modified_layer": {"about": "All in r²SCAN+rVV10, as means over each group. For the surface's own atoms, two numbers are the values before and after the modification. Bonds are judged by distance. A back bond joins two of the starting surface's atoms, other than H and terminal groups, and counts as broken once it's 25% longer or another atom has gone into it. ICOHP (more negative for a stronger covalent bond, and not a bond energy) and the bond order ICOBI come from our DFT code's own, still provisional projection, and compare only between bonds of the same elements. Bader's charges are left out where their basins are in doubt. Löwdin's depend on the projection, and show only trends.", "added_atoms": [{"atoms": "6 F, bonded to 2 Al, with at least one of those over 0.6 Å above it", "height_over_those_Å": 0.26, "Bader_charge_e": -0.95, "Löwdin_charge_e": -0.47, "F–Al": {"length_Å": 1.81, "range_Å": [1.78, 1.85], "ICOHP_eV": -4.98, "ICOBI": 0.37}}, {"atoms": "3 F, bonded to 1 Al", "height_over_those_Å": 1.48, "Bader_charge_e": -0.87, "Löwdin_charge_e": -0.54, "F–Al": {"length_Å": 1.632, "ICOHP_eV": -7.85, "ICOBI": 0.67}}, {"atoms": "3 F, bonded to 2 Al", "height_over_those_Å": -0.07, "Bader_charge_e": -0.9, "Löwdin_charge_e": -0.48, "F–Al": {"length_Å": 1.815, "range_Å": [1.78, 1.86], "ICOHP_eV": -4.92, "ICOBI": 0.37}}], "lowest_and_highest_added_atom_over_the_starting_top_Å": [1.33, 4.23], "mean_distance_to_the_nearest_like_added_atom_Å": {"F": 2.49}, "the_surface's_atoms": [{"atoms": "4 Al, bonded to 1 F of the added atoms", "rise_Å": -0.02, "Bader_charge_e": [0.0, 0.5], "change_of_Löwdin_charge_e": 0.34, "back_bonds_an_atom": {"before": 8.0, "kept": 7.0, "broken": 1.0}, "kept_back_bonds": {"to": "Al", "length_Å": [2.842, 2.837], "ICOHP_eV": [-1.99, -2.12], "ICOBI": [0.31, 0.316]}}, {"atoms": "1 Al, bonded to 2 F of the added atoms", "rise_Å": 0.06, "Bader_charge_e": [0.0, 1.06], "change_of_Löwdin_charge_e": 0.66, "back_bonds_an_atom": {"before": 8.0, "kept": 6.0, "broken": 2.0}, "kept_back_bonds": {"to": "Al", "length_Å": [2.846, 2.885], "ICOHP_eV": [-1.89, -1.98], "ICOBI": [0.297, 0.284]}}, {"atoms": "3 lifted Al, bonded to 5 F of the added atoms", "rise_Å": 2.48, "Bader_charge_e": [0.0, 2.64], "change_of_Löwdin_charge_e": 1.58, "back_bonds_an_atom": {"before": 8.0, "kept": 0.7, "broken": 7.3}, "kept_back_bonds": {"to": "Al", "length_Å": [2.821, 2.872], "ICOHP_eV": [-2.57, -0.62], "ICOBI": [0.389, 0.02]}}], "broken_back_bonds_in_the_cell": 21}, "levels_eV": {"work_function_before_and_after": {"r²SCAN+rVV10": [4.42, 5.61], "RPBE": [4.24, 5.42], "rev-vdW-DF2": [4.44, 5.67]}, "its_change": {"r²SCAN+rVV10": 1.19, "RPBE": 1.19, "rev-vdW-DF2": 1.23}}, "other_structures": {"others_that_r²SCAN+rVV10_relaxed_to_within_0.01_to_0.2_eV_a_cell": 2, "some_with_other_sites_or_bonds (which needn't be the next lowest)": [{"r²SCAN+rVV10_energy_above_this_one_eV_a_cell": 1.99, "added_atoms": "12 F bonded to 2 Al. Broken bonds of the surface's own: 0."}]}, "structure": {"about": "Relaxed in r²SCAN+rVV10, in Cartesian Å, and without its 48 deepest atoms.", "cell": [[11.281, 0.0, 0.0], [0.0, 11.281, 0.0], [0.0, 0.0, 27.0]], "added": ["F 5.53 1.17 14.29", "F 7.79 8.99 13.96", "F 6.95 4.81 13.78", "F 7.87 0.27 12.92", "F 7.02 2.55 12.42", "F 5.96 10.52 12.34", "F 9.11 9.85 11.64", "F 5.01 1.40 11.58", "F 8.62 4.16 11.50", "F 5.38 4.14 11.45", "F 7.00 6.00 11.44", "F 7.05 8.50 11.39"], "others": ["Al 6.23 1.01 12.83", "Al 7.58 9.77 12.54", "Al 7.00 4.35 12.21", "Al 7.06 7.20 10.11", "Al 9.83 4.20 10.10", "Al 1.41 4.24 10.06", "Al 4.21 4.32 10.03", "Al 1.40 7.05 10.03", "Al 9.94 9.89 10.02", "Al 1.46 1.41 10.02", "Al 1.37 9.87 10.01", "Al 4.16 1.32 9.98", "Al 4.14 7.10 9.97", "Al 9.96 7.02 9.95", "Al 10.01 1.43 9.94", "Al 4.08 9.81 9.92", "Al 5.64 2.81 8.10", "Al 8.45 0.01 8.10", "Al 5.65 11.26 8.08", "Al 8.44 5.61 8.07", "Al 8.45 2.82 8.07", "Al 8.46 8.50 8.06", "Al 5.66 5.64 8.06", "Al 5.66 8.47 8.03", "Al 2.79 2.84 7.99", "Al 0.01 5.63 7.97", "Al 0.05 2.84 7.97", "Al 2.79 5.64 7.96", "Al 0.01 8.45 7.96", "Al 0.03 0.01 7.94", "Al 2.78 8.45 7.93", "Al 2.76 11.26 7.93"]}, "run_times": ["r²SCAN+rVV10 relaxation of the starting surface in our DFT code, with other functionals' single points (80 atoms): 483 s on 16 vCPUs (AMD EPYC).", "r²SCAN+rVV10 relaxations of a gas in our DFT code, with other functionals' single points, 7 runs (1 to 4 atoms): 29 to 1,851 s each on 8 vCPUs (AMD EPYC, Intel Xeon).", "relaxations with the treatment undone, on the learned potential PET-MAD-S (1.6): 51 s on 32 vCPUs (AMD EPYC 9755).", "r²SCAN+rVV10 relaxations of the surfaces that products leave behind, in our DFT code, with other functionals' single points, 2 runs (79 to 88 atoms): 446 to 1,580 s each on 32 vCPUs (AMD EPYC 9755, Intel Xeon).", "basin hopping on the learned potentials PET-MAD-XS and PET-MAD-S (1.6), 2 runs (92 atoms): 1,851 to 3,512 s each on 16 vCPUs (AMD EPYC).", "random changes to structures, with no calculation: 6 s on 4 vCPUs (AMD EPYC).", "relaxations with a learned potential, and not DFT, 4 runs (92 atoms): 1 to 31 s each on one shared H100.", "r²SCAN+rVV10 relaxations of a coverage's candidates in our DFT code, with other functionals' single points (92 atoms): 1,451 s on 32 vCPUs (AMD EPYC)."]}